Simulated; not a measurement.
{"material": "amorphous SiO₂/largely crystalline HfO₂ with an oxide layer of 50% Na and 50% Tc, at 10.9×10¹⁴ cations/cm²", "family": "thinner and thicker dipole layers between amorphous silica and largely crystalline hafnia", "design": {"dopant": "Na", "codopant": "Tc", "share": 50, "cations": 12}, "added_cations_1e14_per_cm2": {"Na": 5.44, "Tc": 5.44}, "method": "Learned potentials made this structure. NEP89 quenched the two films, and PET-MAD relaxed them, and then, with every mass set to 25 u, melted the middle of the stack at 5000 K, held it at 3200 K for 4.5 ps, cooled it to 1400 K in 9 ps and then to 100 K, and relaxed it. r²SCAN at 500 eV (PAW, Γ point, dipole correction) then relaxed it for up to 12 steps, towards 0.12 eV/Å. Atoms tagged 0 stayed where the potentials put them, and those tagged 2 moved as one body. The undoped stacks' and crystalline oxides' values were calculated beforehand in the DFT code, with the same PAW files. A threshold shift is the vacuum step of a blank, which is the same stack with a layer of HfO₂, less this stack's. In trials with Tc alone, at eight cations a cell, no chain of bonds joined the silica to the hafnia in 8 of 11 cells. The shift of such a cell is that of two separate faces with the oxide between them, and not of a bonded gate stack. The blank's layer has as many cations as this one. What HSE06 adds to the blank is taken from a blank with eight. No cell was tested for whether bonds still join the silica to the hafnia.", "check_against_measurements": "At this dose the method failed its check. With La, Al and Y, mean shifts from the blank were 0.37 V off, where predicting no shift gives 0.29, though the three came out in the measured order. From the stack with no layer, which wasn't the check's zero, they were 0.20 V off. The measured values were interpolated or scaled from other doses, and the other elements and quantities are unchecked at this one. No measured shift was compared for Na. No measured shift was compared for Tc.", "limits": "There is no silicon channel, gate metal or fixed charge, and the layer was put at the interface by hand. The potentials have no explicit long-range electrostatics. PET-MAD's energies favour large dipoles more than r²SCAN's do, so it probably exaggerates differences between layers. The slab's free faces can set its gap. The melt's height is fixed by an assumed volume for each oxide, which the added thickness mostly repeats.", "note": "This is one small glass. Its step scatters from glass to glass by 0.6 to 1.2 V, depending on the layer, so only the mean of many is a prediction. A state's shares are as the DFT code divides it among the atoms, and another division would give other shares.", "zero_of_the_shifts": "The blank only adds HfO₂ to HfO₂, which should shift nothing, yet its vacuum step lies 0.41 ± 0.05 V from that of the stack with no layer, for an unknown cause. So the zero of these shifts is unsure by about that much, and those from the blank were mostly more negative than the measured ones.", "r2SCAN": {"vacuum_step_hafnia_less_silica_eV": 0.095, "slab_gap_eV": 1.556, "highest_filled_state_shares": {"O": 0.96, "Si": 0.0, "Hf": 0.04, "Tc": 0.0, "Na": 0.0}, "lowest_empty_state_shares": {"O": 0.5, "Si": 0.0, "Hf": 0.02, "Tc": 0.48, "Na": 0.01}, "threshold_shift_V": -1.494, "largest_force_left_eV_per_angstrom": 0.255, "dopants": {"Na": {"effective_coordination_number": 4.91, "oxygen_bond_angstrom": 2.383, "share_of_its_oxygens_on_Si": 0.04, "share_of_its_oxygens_on_Hf": 0.54}, "Tc": {"effective_coordination_number": 4.03, "oxygen_bond_angstrom": 1.726, "share_of_its_oxygens_on_Si": 0.0, "share_of_its_oxygens_on_Hf": 0.32}}, "Si_O_Si_bridges": 48, "oxygens_on_one_Si": 0, "O_O_bonds": 0}, "structure_from_the_learned_potentials": {"cell_angstrom": [10.5, 10.5, 32.0], "elements": "O Si O O O Si Si Si Si O O Si O O Si O O Si O O O Si O O O O O Si Si Si O O O O O Si O Si O Si O O O Si Si O O O Si Si O O Si O Si O O O O O O Si O O Si O O O O O O Si Hf O O Hf O Hf O Hf O O Hf O Hf O O O O O Hf Hf Hf O O Hf O O O Hf O Hf O Hf O O O O Hf Hf Hf Hf O Hf O O O Hf O O O O O Hf O Hf O O O O Hf O O O O Hf O O O O O Hf O O Tc Tc Tc O O Na O O O O O Na Tc O O Na O Tc O O Na O O O O O O Na O O O Tc O O Na O", "tags": "000101101000011110101101111000110100010111000001100111101000011001010111222211211122221111112221221122221111221112222112212122111112211121222211111111111111111111111111111111111111", "positions_angstrom": [[9.705, 2.914, 5.215], [5.353, 4.503, 6.626], [2.316, 9.972, 5.74], [6.149, 3.709, 10.531], [0.91, 6.389, 7.555], [9.248, 6.26, 11.737], [5.263, 10.449, 11.625], [0.956, 6.766, 5.956], [1.644, 7.041, 11.588], [6.154, 0.969, 7.821], [7.594, 1.298, 5.653], [10.492, 2.656, 8.365], [0.578, 3.699, 7.27], [6.344, 9.454, 12.344], [4.949, 2.658, 10.816], [1.516, 7.23, 9.973], [2.208, 10.104, 10.126], [9.18, 1.547, 5.991], [5.295, 10.082, 10.033], [6.654, 5.392, 6.246], [1.097, 3.641, 11.587], [2.299, 9.918, 11.746], [1.204, 1.643, 8.743], [1.006, 0.201, 12.368], [5.943, 9.399, 18.34], [5.623, 1.535, 11.781], [9.065, 6.492, 10.153], [7.882, 5.614, 7.252], [3.874, 9.891, 6.276], [2.011, 6.292, 8.741], [0.182, 6.779, 12.25], [6.415, 6.281, 9.896], [5.508, 2.968, 6.109], [2.601, 5.776, 11.878], [10.183, 0.298, 5.642], [0.75, 9.684, 6.205], [4.953, 0.424, 5.573], [7.736, 7.179, 9.512], [9.308, 1.839, 7.59], [2.422, 4.392, 11.047], [10.157, 0.057, 10.111], [3.683, 3.46, 11.399], [0.666, 5.363, 5.133], [6.073, 1.426, 6.255], [3.725, 6.947, 6.438], [9.153, 5.271, 6.407], [5.13, 4.514, 8.247], [2.259, 4.826, 9.464], [10.023, 3.404, 11.303], [10.303, 4.247, 5.948], [4.221, 5.457, 5.981], [9.875, 3.346, 9.689], [0.992, 0.086, 9.164], [8.168, 7.326, 12.477], [6.315, 4.749, 9.331], [3.804, 10.355, 7.84], [9.573, 1.966, 11.919], [2.442, 7.147, 5.502], [4.506, 8.368, 6.201], [0.769, 9.697, 7.838], [0.193, 8.203, 5.739], [7.764, 8.836, 11.839], [8.929, 9.877, 12.286], [7.91, 7.113, 7.902], [4.909, 0.551, 8.79], [2.227, 8.382, 12.201], [7.689, 4.542, 8.473], [4.395, 1.929, 9.475], [3.37, 6.848, 8.035], [3.766, 10.369, 12.233], [7.657, 8.625, 10.225], [10.033, 0.421, 11.693], [0.907, 6.564, 26.428], [0.898, 2.562, 24.86], [0.906, 5.088, 25.045], [4.404, 1.31, 26.441], [9.785, 9.116, 23.188], [3.588, 1.989, 20.362], [2.656, 5.414, 26.861], [0.9, 3.069, 22.61], [2.696, 9.387, 23.201], [2.27, 7.324, 14.936], [6.154, 3.974, 25.334], [6.156, 0.162, 26.867], [0.903, 1.307, 26.44], [7.902, 10.341, 25.046], [1.009, 4.908, 21.698], [2.697, 3.73, 23.273], [10.278, 10.201, 20.528], [7.661, 2.75, 21.738], [8.796, 1.219, 21.264], [4.209, 8.113, 22.66], [7.905, 6.563, 26.431], [4.401, 7.811, 24.853], [0.904, 10.342, 25.039], [6.21, 9.997, 20.336], [2.653, 2.604, 26.815], [7.9, 2.564, 24.855], [7.451, 3.603, 18.112], [0.938, 10.048, 22.376], [6.157, 7.854, 26.808], [7.904, 1.312, 26.439], [4.406, 10.339, 25.052], [2.654, 3.972, 25.339], [10.253, 1.263, 22.645], [5.035, 7.289, 16.253], [9.253, 6.508, 22.565], [4.868, 2.711, 18.78], [6.154, 9.225, 25.336], [9.654, 9.228, 25.325], [7.9, 4.79, 22.498], [6.23, 6.588, 20.276], [6.027, 8.909, 23.261], [4.405, 6.558, 26.436], [2.648, 7.856, 26.806], [9.647, 2.608, 26.817], [7.9, 7.813, 24.846], [0.852, 6.623, 22.646], [6.751, 6.521, 22.406], [9.656, 5.419, 26.859], [4.404, 5.087, 25.046], [4.495, 3.67, 21.095], [9.655, 7.859, 26.796], [6.434, 2.912, 19.942], [4.401, 2.56, 24.856], [2.653, 9.225, 25.331], [6.069, 4.187, 23.265], [10.109, 2.715, 20.264], [9.632, 3.916, 23.248], [7.184, 4.829, 20.468], [4.227, 4.891, 22.649], [9.656, 0.164, 26.856], [6.155, 5.412, 26.859], [2.056, 1.462, 21.619], [9.276, 9.454, 18.095], [7.923, 8.201, 22.648], [2.65, 0.162, 26.86], [7.251, 6.656, 18.15], [7.904, 5.091, 25.043], [0.907, 7.813, 24.842], [6.152, 2.605, 26.81], [9.653, 3.976, 25.34], [2.87, 6.5, 23.148], [4.968, 7.017, 18.789], [3.72, 0.978, 17.119], [6.144, 7.836, 17.399], [7.3, 3.697, 16.364], [2.31, 5.999, 17.429], [7.339, 8.234, 20.573], [7.53, 0.322, 17.174], [2.966, 2.431, 16.637], [9.15, 4.643, 11.961], [2.173, 3.256, 19.246], [7.88, 2.235, 15.715], [4.47, 6.44, 21.327], [6.032, 1.569, 23.214], [1.428, 6.282, 15.956], [1.173, 8.168, 21.412], [10.403, 3.937, 17.709], [8.697, 7.387, 14.886], [8.208, 5.021, 15.769], [0.559, 2.797, 18.777], [7.513, 1.152, 19.551], [7.317, 8.533, 16.299], [9.226, 5.807, 17.947], [2.977, 10.243, 16.262], [1.195, 4.822, 15.133], [1.386, 8.823, 18.511], [10.367, 6.98, 16.333], [5.332, 1.236, 21.006], [3.36, 0.571, 18.847], [2.984, 7.521, 19.548], [0.526, 1.277, 18.06], [7.628, 10.287, 21.884], [5.35, 0.97, 16.61], [10.368, 8.876, 19.25], [4.575, 9.053, 20.924], [9.877, 7.279, 19.562], [3.955, 4.445, 17.543], [5.676, 3.942, 15.946]]}, "structure_after_r2SCAN": {"cell_angstrom": [10.5, 10.5, 32.0], "elements": "O Si O O O Si Si Si Si O O Si O O Si O O Si O O O Si O O O O O Si Si Si O O O O O Si O Si O Si O O O Si Si O O O Si Si O O Si O Si O O O O O O Si O O Si O O O O O O Si Hf O O Hf O Hf O Hf O O Hf O Hf O O O O O Hf Hf Hf O O Hf O O O Hf O Hf O Hf O O O O Hf Hf Hf Hf O Hf O O O Hf O O O O O Hf O Hf O O O O Hf O O O O Hf O O O O O Hf O O Tc Tc Tc O O Na O O O O O Na Tc O O Na O Tc O O Na O O O O O O Na O O O Tc O O Na O", "tags": "000101101000011110101101111000110100010111000001100111101000011001010111222211211122221111112221221122221111221112222112212122111112211121222211111111111111111111111111111111111111", "positions_angstrom": [[9.705, 2.914, 5.215], [5.353, 4.503, 6.626], [2.316, 9.972, 5.74], [6.143, 3.706, 10.529], [0.91, 6.389, 7.555], [9.242, 6.252, 11.703], [5.265, 10.448, 11.63], [0.956, 6.766, 5.956], [1.642, 7.047, 11.58], [6.154, 0.969, 7.821], [7.594, 1.298, 5.653], [10.492, 2.656, 8.365], [0.578, 3.699, 7.27], [6.344, 9.441, 12.337], [4.942, 2.656, 10.816], [1.536, 7.243, 9.963], [2.212, 10.101, 10.127], [9.18, 1.547, 5.991], [5.299, 10.088, 10.034], [6.654, 5.392, 6.246], [1.089, 3.642, 11.568], [2.297, 9.916, 11.75], [1.204, 1.643, 8.743], [1.011, 0.21, 12.359], [4.698, 8.708, 17.904], [5.615, 1.536, 11.783], [9.067, 6.484, 10.12], [7.882, 5.614, 7.252], [3.874, 9.891, 6.276], [2.011, 6.292, 8.741], [0.169, 6.775, 12.183], [6.417, 6.279, 9.896], [5.508, 2.968, 6.109], [2.597, 5.781, 11.876], [10.183, 0.298, 5.642], [0.75, 9.684, 6.205], [4.953, 0.424, 5.573], [7.736, 7.183, 9.508], [9.308, 1.839, 7.59], [2.415, 4.397, 11.048], [10.16, 0.059, 10.108], [3.681, 3.467, 11.392], [0.666, 5.363, 5.133], [6.073, 1.426, 6.255], [3.725, 6.947, 6.438], [9.153, 5.271, 6.407], [5.13, 4.514, 8.247], [2.254, 4.829, 9.462], [10.015, 3.398, 11.305], [10.303, 4.247, 5.948], [4.221, 5.457, 5.981], [9.87, 3.343, 9.685], [0.995, 0.085, 9.168], [8.114, 7.285, 12.417], [6.315, 4.747, 9.332], [3.804, 10.355, 7.84], [9.567, 1.96, 11.915], [2.442, 7.147, 5.502], [4.506, 8.368, 6.201], [0.769, 9.697, 7.838], [0.193, 8.203, 5.739], [7.768, 8.829, 11.827], [8.932, 9.863, 12.26], [7.91, 7.113, 7.902], [4.909, 0.551, 8.79], [2.225, 8.38, 12.206], [7.689, 4.542, 8.473], [4.392, 1.926, 9.475], [3.37, 6.848, 8.035], [3.769, 10.363, 12.236], [7.658, 8.632, 10.21], [10.035, 0.417, 11.694], [-0.358, 5.848, 26.006], [-0.367, 1.846, 24.438], [-0.359, 4.371, 24.622], [3.14, 0.594, 26.018], [8.526, 8.417, 22.76], [2.357, 1.358, 19.901], [1.391, 4.697, 26.438], [-0.324, 2.378, 22.203], [1.409, 8.674, 22.767], [1.139, 7.12, 14.88], [4.889, 3.257, 24.912], [4.891, -0.554, 26.445], [-0.362, 0.591, 26.018], [6.637, 9.624, 24.624], [-0.267, 4.204, 21.267], [1.428, 3.079, 22.881], [9.092, 9.482, 20.146], [6.467, 1.996, 21.266], [7.591, 0.446, 20.806], [2.951, 7.439, 22.221], [6.64, 5.847, 26.009], [3.136, 7.094, 24.431], [-0.36, 9.626, 24.617], [4.964, 9.285, 19.922], [1.388, 1.888, 26.392], [6.635, 1.847, 24.432], [6.315, 2.726, 17.555], [-0.336, 9.371, 21.982], [4.892, 7.137, 26.386], [6.639, 0.595, 26.016], [3.14, 9.622, 24.629], [1.39, 3.255, 24.916], [9.018, 0.587, 22.204], [3.74, 6.72, 15.832], [8.013, 5.792, 22.171], [3.667, 2.201, 18.38], [4.889, 8.509, 24.914], [8.389, 8.512, 24.902], [6.66, 4.011, 22.072], [5.055, 5.822, 19.845], [4.776, 8.164, 22.826], [3.14, 5.842, 26.013], [1.383, 7.14, 26.383], [8.382, 1.891, 26.394], [6.635, 7.097, 24.424], [-0.427, 5.901, 22.229], [5.558, 5.756, 21.943], [8.391, 4.702, 26.436], [3.139, 4.371, 24.623], [3.042, 3.026, 20.708], [8.39, 7.142, 26.373], [5.312, 2.147, 19.413], [3.136, 1.843, 24.433], [1.388, 8.508, 24.908], [4.816, 3.437, 22.818], [8.811, 1.969, 19.663], [8.388, 3.199, 22.829], [5.984, 4.053, 20.013], [2.974, 4.218, 22.243], [8.391, -0.553, 26.434], [4.89, 4.695, 26.437], [0.821, 0.834, 21.158], [8.146, 8.623, 17.901], [6.669, 7.468, 22.239], [1.385, -0.555, 26.437], [5.946, 5.853, 17.843], [6.639, 4.374, 24.621], [-0.358, 7.096, 24.42], [4.886, 1.888, 26.387], [8.388, 3.259, 24.917], [1.593, 5.83, 22.68], [3.708, 6.29, 18.36], [2.74, 0.377, 16.617], [4.836, 7.115, 17.043], [6.112, 2.874, 15.812], [1.099, 5.394, 17.11], [6.091, 7.513, 20.157], [6.512, -0.528, 16.805], [1.958, 1.794, 16.089], [9.126, 4.64, 11.933], [0.892, 2.491, 18.692], [6.702, 1.468, 15.066], [3.271, 5.782, 20.918], [4.852, 0.911, 22.74], [0.361, 5.805, 15.591], [-0.148, 7.467, 20.93], [9.194, 3.284, 17.164], [7.334, 6.383, 14.524], [7.039, 4.215, 15.28], [-0.722, 2.086, 18.206], [6.329, 0.366, 19.08], [6.196, 7.561, 16.028], [7.963, 5.146, 17.443], [2.164, 9.634, 15.653], [0.487, 4.479, 14.538], [0.27, 8.054, 18.189], [9.184, 6.22, 15.82], [4.13, 0.604, 20.478], [2.231, -0.026, 18.293], [1.699, 6.54, 19.211], [-0.761, 0.609, 17.411], [6.366, 9.58, 21.461], [4.43, 0.467, 16.324], [9.286, 7.996, 18.988], [3.295, 8.433, 20.511], [8.81, 6.369, 19.167], [2.774, 3.809, 17.028], [4.502, 3.194, 15.403]]}, "run_times": ["melt and quench of 2 cells with the learned potential PET-MAD, 64 runs (180 atoms): 3,535 to 6,091 s each on 4 vCPUs (AMD EPYC).", "r²SCAN relaxation, 128 runs (180 atoms): 208 to 1,401 s each on 16 vCPUs (AMD EPYC, Intel Xeon).", "HSE06 single point (180 atoms): 2,008 s on 16 vCPUs (AMD EPYC)."]}